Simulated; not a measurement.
{"formula": "Y2AgGe", "space_group": "P2_1/m", "property": "relaxed structure and formation energy", "method": {"name": "r²SCAN", "program": "dft", "known_error": "On alloys and other crystals with few anions or none in our tests, it missed measured formation enthalpies by 0.05 eV per atom and volumes by 1.5% on average. Its competing phases and elements may have used any of our builds. Put on one zero, their energies agreed within 0.13 meV per atom in nine of ten, but about one magnetic run in fifty ended in another state."}, "notes": ["A learned potential took the relaxation's first steps, and DFT finished it. No distortion of lower symmetry was looked for, except any that an order of spins or orbitals brings, so the crystal may be unstable against one.", "The hull is built from a list of measured and predicted phases of these elements, in the same method. Most of those were relaxed by a learned potential and then loosely by DFT, which in a few left the potential's cell as it was.", "In our tests the cohesive energies of 22 transition metals missed by 0.4 eV per atom on average, and a compound carries its elements' errors in proportion.", "The states at the Fermi level are averaged over about 0.1 eV.", "A label such as Y1 counts that element's sites, in the structure's order.", "The formation energy is relative to hcp Y (ferromagnetic in r²SCAN, unlike the real metal; the moments lower that metal by about 40 meV per Y atom), fcc Ag and diamond Ge."], "caution": "Some of these results are doubtful; see the notes after them.", "values": {"formation_energy_eV_per_atom": -0.66, "energy_above_hull_meV_per_atom": 64, "cohesive_energy_eV_per_atom": 4.41, "band_gap_eV": 0.0, "states_at_fermi_level_per_eV_per_atom": 0.55, "unenhanced_sommerfeld_coefficient_mJ_per_K2_per_mol_of_atoms": 1.29, "density_g_per_cm3": 6.2, "volume_Å3_per_atom": 24.0, "magnetic_order": "ferromagnetic", "kind_of_order_is_decided_in_this_method": false, "net_moment_μB_per_formula_unit": 0.82, "dimensions_of_bonding": 3, "is_polar": false, "nearest_neighbours_Å": {"Ag–Ge": 2.81, "Y–Ag": 3.01, "Y–Ge": 3.02}, "neighbours": {"Y1": "3 Ag (2 at 3.01 and 1 at 3.16 Å), 4 Ge (2 at 3.02, 1 at 3.04 and 1 at 3.25 Å) and 4 Y (2 at 3.74 and 2 at 3.75 Å)", "Y2": "3 Ge (2 at 3.02 and 1 at 3.17 Å), 4 Ag (2 at 3.03, 1 at 3.18 and 1 at 3.20 Å) and 8 Y at 3.75 to 3.93 Å", "Ag": "2 Ge at 2.81 Å and 7 Y at 3.01 to 3.20 Å", "Ge": "2 Ag at 2.81 Å and 7 Y at 3.02 to 3.25 Å"}, "lowest_mixture_of_other_formulas": [{"formula": "Y4Ge3", "space_group": "I-43d", "share_of_atoms": 0.583, "formation_energy_eV_per_atom": -1.013, "structure_is_by_analogy": true}, {"formula": "YAg2", "space_group": "I4/mmm", "share_of_atoms": 0.25, "formation_energy_eV_per_atom": -0.315, "structure_is_from": "the Materials Project"}, {"formula": "YAg", "space_group": "Pm-3m", "share_of_atoms": 0.167, "formation_energy_eV_per_atom": -0.323, "structure_is_from": "the Materials Project"}], "energy_above_that_mixture_meV_per_atom": 64}, "structure": {"cell": {"a": 5.99, "b": 4.359, "c": 7.805, "beta": 109.59}, "sites": [["Y", "2e", 0.2026, 0.25, 0.4239], ["Y", "2e", 0.2167, 0.25, 0.9311], ["Ag", "2e", 0.6502, 0.25, 0.7829], ["Ge", "2e", 0.6634, 0.25, 0.2919]], "relaxed_in": "r²SCAN", "before_relaxation": {"source": "a calculated one from the Alexandria database", "space_group": "P2_1/m", "cell": {"a": 5.993, "b": 4.397, "c": 7.852, "beta": 110.06}, "sites": [["Y", "2e", 0.2051, 0.25, 0.4266], ["Y", "2e", 0.2193, 0.25, 0.9301], ["Ag", "2e", 0.6579, 0.25, 0.7862], ["Ge", "2e", 0.669, 0.25, 0.2908]]}}, "notes_on_the_results": {"notes": ["A rougher run with slight opposed spins ended close enough in energy to parallel spins that those may not be the lowest, so the kind of order isn't decided.", "Another structure of this formula, one built by analogy with a form of Pm₂AgGe, in space group Fm-3m, lies 82 meV per atom above the crystal.", "DFT often gives a metal weak moments that the real one lacks, so this one's may not be real."]}, "run_times": {"relaxation_and_ground_state": ["The learned potential PET-MAD, first guess at the structure, which DFT may not use (8 atoms): 12 s on 4 vCPUs (AMD EPYC).", "r²SCAN single point, 6 runs (8 atoms): from 13 s (160 k-points, light settings) to 2.3 min (160 k-points, spin-polarised, light settings) on 4 vCPUs (Intel Xeon), summing to 5.8 min.", "r²SCAN single point, 26 runs: from 5 s (8 atoms, 200 k-points, spin-polarised, light settings) to 86 s (16 atoms, 100 k-points, spin-polarised, light settings) on 16 vCPUs, summing to 12 min.", "r²SCAN relaxation, 2 runs (8 atoms, 210 k-points, 6 steps): 9 s and 19 s (spin-polarised) on 16 vCPUs (AMD EPYC).", "r²SCAN single point with band energies (8 atoms, 480 k-points, bands at 324 k-points, spin-polarised): 21 s on 16 vCPUs (AMD EPYC).", "Together these used 3.8 vCPU-hours."]}}